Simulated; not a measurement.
{"formula": "ScOF", "space_group": "P2_1/c", "property": "Seebeck coefficient against doping and temperature", "of": {"carriers": "holes"}, "method": {"name": "Boltzmann equation at a constant relaxation time, on r²SCAN's bands with spin–orbit coupling", "program": "The DFT code and BoltzTraP2 26.3.1", "known_error": "In our only tests with gaps over 1 eV in r²SCAN, on three oxides and TiCoSb, whose gaps reach 2.2 eV, it fell short of all 14 measured coefficients, typically by a third."}, "notes": ["BoltzTraP2 interpolated the bands from 385 k-points that symmetry leaves distinct, and misses further points near the edges by about 1 meV.", "Each mass is that of one parabolic band with as many holes and the same conductivity or Seebeck coefficient.", "While one sign of carrier conducts, the coefficient depends on how the relaxation time changes with energy, and not on its length. The second set of values has scattering in proportion to the density of states, which in doped crystals missed measurements by more, nearly always falling short, and sometimes had the wrong sign.", "Doping only moves the Fermi level in the static crystal's bands, which is crude at 10²¹ per cm³. Phonon drag and polarons are left out, and whether the crystal can be so doped or so heated isn't calculated.", "The remaining notes are on the crystal's structure and ground state.", "The gap in r²SCAN is typically 20 to 30% too narrow, by our tests."], "caution": "Some of these results are doubtful; see the notes after them.", "structure": {"cell": {"a": 5.267, "b": 4.924, "c": 5.694, "beta": 91.53}, "sites": [["Sc", "4e", 0.2168, 0.0095, 0.3249], ["O", "4e", 0.0784, 0.2278, 0.5948], ["F", "4e", 0.4266, 0.7225, 0.1176]], "relaxed_in": "r²SCAN", "starting_structure": "a calculated one from the Materials Project"}, "values": {"net_doping_per_cm3": [1e+18, 1e+19, 1e+20, 1e+21], "seebeck_coefficient_microvolt_per_K": {"300 K": [769, 571, 373, 179], "600 K": [833, 634, 436, 239], "900 K": [859, 661, 462, 263]}, "seebeck_coefficient_with_scattering_by_density_of_states_microvolt_per_K": {"300 K": [744, 546, 349, 163], "600 K": [825, 627, 429, 235], "900 K": [861, 662, 464, 266]}, "seebeck_coefficient_by_axis_microvolt_per_K": {"best conducting": {"300 K": [776, 578, 380, 186], "600 K": [841, 642, 444, 246], "900 K": [864, 666, 467, 267]}, "second": {"300 K": [736, 537, 339, 142], "600 K": [789, 591, 393, 194], "900 K": [828, 630, 431, 234]}, "third": {"300 K": [777, 578, 380, 176], "600 K": [817, 619, 420, 220], "900 K": [844, 645, 447, 247]}}, "conductivity_over_relaxation_time_1e18_per_ohm_m_s": {"300 K": [0.0091, 0.091, 0.9, 8.7], "600 K": [0.008, 0.08, 0.8, 7.8], "900 K": [0.0073, 0.073, 0.73, 7.2]}, "conductivity_over_relaxation_time_by_axis_1e18_per_ohm_m_s": {"best conducting": {"300 K": [0.021, 0.21, 2.1, 21], "600 K": [0.02, 0.2, 2.0, 20], "900 K": [0.019, 0.19, 1.9, 18]}, "second": {"300 K": [0.005, 0.05, 0.5, 4.3], "600 K": [0.0032, 0.032, 0.32, 2.9], "900 K": [0.0025, 0.025, 0.24, 2.3]}, "third": {"300 K": [0.001, 0.011, 0.11, 1.1], "600 K": [0.00089, 0.0089, 0.089, 0.86], "900 K": [0.00075, 0.0075, 0.075, 0.72]}}, "fermi_level_below_the_valence_band_top_eV": {"300 K": [-0.17, -0.11, -0.05, 0.02], "600 K": [-0.39, -0.28, -0.16, -0.03], "900 K": [-0.63, -0.45, -0.27, -0.08]}, "conductivity_mass_in_electron_masses": {"300 K": [3.1, 3.1, 3.1, 3.3], "600 K": [3.5, 3.5, 3.5, 3.6], "900 K": [3.9, 3.9, 3.9, 3.9]}, "seebeck_mass_in_electron_masses": {"300 K": [8.4, 8.4, 8.4, 8.0], "600 K": [6.9, 6.9, 6.9, 6.7], "900 K": [5.7, 5.7, 5.6, 5.4]}, "highest_power_factor_over_relaxation_time_1e10_W_per_m_K2_s": {"300 K": 28, "600 K": 45, "900 K": 50}, "doping_at_that_power_factor_per_cm3": {"300 K": 1e+21, "600 K": 1e+21, "900 K": 1e+21}, "seebeck_coefficient_at_that_power_factor_microvolt_per_K": {"300 K": 179, "600 K": 239, "900 K": 263}, "gap_of_these_bands_eV": 5.2}, "ground_state": {"method": "r²SCAN", "program": "dft", "energy_above_hull_meV_per_atom": 70, "magnetic_order": "none"}, "notes_on_the_results": {"notes": ["The bands have a gap of 5.20 eV, against a gap of 5.20 eV without spin–orbit coupling.", "Within 0.3 eV of their top, the valence bands have maxima at a point near k = (0.03, 0.31, 0) (2 valleys) and at the zone-boundary point k = (0.5, 0.5, 0) (one valley, 0.07 eV lower). Here k is in the reciprocal axes of the conventional cell. Valleys with a barrier of under 15 meV between them count as one.", "The values without an axis are for grains of all orientations side by side. In so low a symmetry the axes are the conductivity's principal ones, which are found anew at each doping and temperature. It can conduct under 5% as well along the third as it does at best, so the coefficient there is of little use.", "The highest power factor is sought among the dopings of 10¹⁷ to 10²¹ per cm³ that give the coefficient the carriers' own sign, and leave the Fermi level within 0.5 eV of the gap. At 300, 600 and 900 K it is still rising at one of those limits.", "The remaining notes are on the crystal's structure and ground state.", "The crystal lies 70 meV per atom above another structure of this formula, one from the Materials Project in space group P2_1/c too but with its atoms arranged differently."]}, "run_times": {"this_property": ["r²SCAN+SOC single point with band energies, 3 runs (12 atoms, 72 k-points): from 13 s (bands at 61 k-points) to 39 s (bands at 286 k-points) on 16 vCPUs (AMD EPYC), summing to 67 s.", "BoltzTraP2, band interpolation and Boltzmann transport (12 atoms, 15 bands, 385 irreducible k-points): 9 s on 4 vCPUs (AMD EPYC).", "BoltzTraP2, band interpolation and search for valleys (12 atoms, 15 bands, 385 irreducible k-points): 4 s on 4 vCPUs (AMD EPYC).", "Together these used 19 vCPU-minutes."]}}